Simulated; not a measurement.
{"formula": "C11H11CdNO5", "space_group": "P-1", "property": "orbital make-up of the electronic states", "method": {"name": "r²SCAN+rVV10, with Löwdin's projections of the states", "program": "our DFT code", "known_error": "In our tests on 61 crystals, our DFT code and VASP agreed within 0.05 eV on a centre and 1 point on a share nine times in ten, but another choice of orbitals often changes a share by 10 to 60% of itself, and typically moves a centre by 0.1 eV, or by 0.3 for an early metal's d and 0.7 for a metal's p."}, "notes": ["Our DFT code projects the states on free atoms' orbitals, made orthogonal by Löwdin's method, and our own script averages over energy, so counts and shares are approximate.", "A shell's centre is the mean energy of the middle 80% of its filled states, over all its element's atoms, and its marks are the means around their 10% and 90% points. Its count includes its share of the bonds, so a formally empty shell has one too.", "What a shell has below the lowest energy that is counted, as in the 2s bands of N, O and F, is left out, so its count can be short.", "In our tests against measurement (in arXiv:1505.05245 and arXiv:2007.11150), r²SCAN put the d states of Zn and Cd 1.6 to 3.2 eV too high.", "Energies are from the valence-band top, and states are counted down to −12 eV, or −17 for Cd 4d. A shell may have gaps between its marks, so its centre is a mean and needn't be a level. Weight in a distant band can pull a mark far out, and the centre too.", "The shares of the highest filled and the lowest empty state are means over any states that are degenerate with them. Those within 0.3 eV can differ, since a flatter band nearby can outweigh that state.", "The rest of the states lies in shells that aren't named, such as most elements' outer s, or in no orbital, as between the atoms. Most metals' empty p shells aren't projected on, so their neighbours' counts and shares take in part of that weight.", "The remaining notes are on the crystal's structure and ground state.", "The gap in r²SCAN+rVV10 is typically 20 to 30% too narrow, by our tests."], "values": {"filled_shells": {"N 2p": {"electrons_per_atom": 2.9, "centre_eV": -3.98, "lower_mark_eV": -7.2, "upper_mark_eV": -0.2}, "H 1s": {"electrons_per_atom": 0.7, "centre_eV": -4.93, "lower_mark_eV": -8.6, "upper_mark_eV": -2.1}, "Cd 4d": {"electrons_per_atom": 10.0, "centre_eV": -6.04, "lower_mark_eV": -7.0, "upper_mark_eV": -4.3}, "C 2p": {"electrons_per_atom": 2.6, "centre_eV": -4.61, "lower_mark_eV": -8.8, "upper_mark_eV": -0.9}, "O 2p": {"electrons_per_atom": 4.8, "centre_eV": -2.91, "lower_mark_eV": -6.9, "upper_mark_eV": -0.3}}, "shares_within_0.3_eV_of_the_valence_band_top_percent": {"O 2p": 54, "C 2p": 21, "N 2p": 16, "H 1s": 5, "Cd 4d": 2, "the rest": 1}, "shares_within_0.3_eV_of_the_conduction_band_bottom_percent": {"C 2p": 74, "O 2p": 20, "H 1s": 1, "the rest": 5}, "shares_of_the_highest_filled_state_percent": {"O 2p": 44, "C 2p": 33, "N 2p": 16, "H 1s": 5, "Cd 4d": 1, "the rest": 1}, "shares_of_the_lowest_empty_state_percent": {"C 2p": 73, "O 2p": 20, "H 1s": 1, "the rest": 5}}, "structure": {"cell": {"a": 7.324, "b": 9.652, "c": 9.787, "alpha": 117.9, "beta": 103.78, "gamma": 91.53}, "sites": [["N", "2i", 0.1779, 0.1643, 0.154], ["H", "2i", -0.0084, 0.0247, 0.19], ["H", "2i", 0.0334, 0.7711, 0.7286], ["H", "2i", 0.055, 0.3548, 0.1647], ["H", "2i", 0.1632, 0.169, 0.3671], ["H", "2i", 0.2409, 0.2085, 0.7417], ["H", "2i", 0.2434, 0.9377, 0.0154], ["H", "2i", 0.3437, 0.9902, 0.528], ["H", "2i", 0.3171, 0.7142, 0.6254], ["H", "2i", 0.4077, 0.1037, 0.0603], ["H", "2i", 0.398, 0.0512, 0.2116], ["H", "2i", 0.4384, 0.6909, 0.3988], ["Cd", "2i", 0.2616, 0.5327, 0.0171], ["C", "2i", 0.0579, 0.8762, 0.3802], ["C", "2i", 0.0682, 0.146, 0.2516], ["C", "2i", 0.1221, 0.7488, 0.2501], ["C", "2i", 0.1358, 0.1178, 0.6359], ["C", "2i", 0.1587, 0.2799, 0.1167], ["C", "2i", 0.1932, 0.9945, 0.5165], ["C", "2i", 0.3152, 0.0579, 0.1068], ["C", "2i", 0.3695, 0.5313, 0.7678], ["C", "2i", 0.3967, 0.6205, 0.5695], ["C", "2i", 0.4332, 0.5135, 0.6273], ["C", "2i", 0.4638, 0.6076, 0.4437], ["O", "2i", 0.0326, 0.6074, 0.1752], ["O", "2i", 0.2498, 0.3033, 0.0348], ["O", "2i", 0.2682, 0.7843, 0.2188], ["O", "2i", 0.2658, 0.6313, 0.8258], ["O", "2i", 0.4249, 0.4398, 0.8261]], "relaxed_in": "r²SCAN+rVV10", "starting_structure": "a measured one from the Crystallography Open Database"}, "ground_state": {"method": "r²SCAN+rVV10", "program": "our DFT code", "energy_above_hull_meV_per_atom": 157, "magnetic_order": "none"}, "run_times": {"this_property": ["Our DFT code, r²SCAN+rVV10 single point with density of states (58 atoms, 36 k-points, 392-point k-mesh for the density of states): 2.0 min on 16 vCPUs (AMD EPYC)."]}}